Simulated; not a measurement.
{"formula": "MgNb2S4", "space_group": "Pnnm", "property": "vacancy", "of": {"defect": "Nb vacancy", "ends_as": "Mg on Nb's site, 4.6 Å from a vacancy of Mg", "charge": 0}, "method": {"name": "r²SCAN supercell, relaxed in a fixed cell", "program": "dft", "known_error": "In 25 pure metals the vacancy's energy was 0.3 eV from the measured one on average and up to 1.1 eV off, and five vacancies other than O's in compounds with a gap were 0.2 to 1.1 eV too low; no alloy or metallic compound was checked, and of magnetic compounds only two oxides, whose O vacancies were 0.3 and 0.9 eV too high."}, "notes": ["It is in a supercell of 84 atoms that repeats every 11.6 Å.", "In the compound the chemical potential of Nb is at most its element's, and wherever it is lower, the vacancy costs less by as much.", "This functional tends to spread holes that may really be localised, with a distortion and a deep level, and no starting structure was made to localise a single one.", "Only the neutral defect was calculated, though in a crystal with a gap a charged one may cost less."], "caution": "Some of these results are doubtful; see the notes after them.", "structure": {"cell": {"a": 5.802, "b": 12.895, "c": 3.386}, "sites": [["Mg", "2a", 0, 0, 0], ["Nb", "4g", 0.0077, 0.2519, 0], ["S", "4g", 0.3273, 0.8714, 0], ["S", "4g", 0.3261, 0.6275, 0]], "relaxed_in": "r²SCAN", "starting_structure": "a guess, made by putting other elements into another crystal's structure, and relaxing or resizing it with learned potentials"}, "values": {"formation_energy_with_its_atom_put_in_its_element_eV": 3.07, "the_same_with_no_atom_moved_eV": 4.86, "element_as": "bcc Nb (space group Im-3m)", "change_of_net_moment_muB": null}, "ground_state": {"method": "r²SCAN", "program": "dft", "energy_above_hull_meV_per_atom": 0, "magnetic_order": "none"}, "notes_on_the_results": {"notes": ["In the unrelaxed cell, electrons or holes crowd the bands, for which our own rough estimate has taken 0.38 eV off. Without such corrections, relaxing gains 1.19 eV.", "Relaxing moves the nearest atoms: 6 S by between 0.02 Å inwards and 0.09 Å outwards. One Mg atom moves into the empty site and leaves its own, so the defect is an antisite, 4.6 Å from a vacancy of Mg. The distances that shorten by 0.4 Å or more, to under 3.6 Å, are 1 Mg–S from 4.22 to 2.49 Å, 1 Mg–S from 5.34 to 2.52 Å, 1 Mg–S from 6.99 to 2.55 Å, 1 Mg–S from 6.17 to 2.65 Å, 1 Mg–S from 5.16 to 2.66 Å, 2 Mg–Nb from 4.65 to 3.44 Å and 4 more, which may include new bonds.", "It has no moment in this cell, where both spins share an odd number of electrons equally, though a lone vacancy would have at least one unpaired. A state with 1.9 μB lies 0.12 eV lower in this cell. It was set aside, since it lies higher once each has its estimated correction for band filling. That estimate is rough for such a vacancy, so its moment is unsure. The crystal's gap in r²SCAN is 0.62 eV, and the vacancy leaves 5.0 holes in the valence band or near it. Electrons or holes crowd the band of so small a cell, and an estimate of that, 0.96 eV, has been taken off the energy. Even so, the vacancy's energy can lie 0.5 eV from a lone one's.", "A learned potential (PET-OMat) gave DFT its first guess, and found no other low minimum by pushing the atoms around this vacancy. Ten further starting structures for DFT had a new bond or two between the vacancy's anions, or one anion moved into the empty site. Those gave no clearly lower form. The potential also relaxed nearby atoms of other elements into the empty site. Only its lowest result was a further starting structure for DFT, with one Mg moved in from 4.6 Å away, though the nearest Mg lies at 3.2 Å. That led to the lowest form. No run began with a new bond between the anions around the site that the Mg left, which might lower the form with the moved Mg. A form with the site still empty could persist behind a barrier, which wasn't calculated. Such a search can miss a still lower form. Also relaxed: the same site from its first guess, 1.38 eV higher (its largest move is Mg's 0.20 Å); the same site from a starting structure with an anion in the empty site, 4.00 eV higher (its largest move is S's 1.64 Å and its shortest new contact is S–S at 2.08 Å). Part of that comparison is only on the relaxation's coarser k-points.", "The remaining notes are on the crystal's structure and ground state.", "At its size, the gap in r²SCAN is typically 20 to 40% too narrow, by our tests, and can be under half the real one."]}, "run_times": {"this_property": ["The learned potential PET-OMat, relaxations of a supercell with a vacancy (83 atoms, 1 defect position): 24 s on 16 vCPUs (Intel Xeon).", "r²SCAN relaxation in a fixed cell, 22 runs (83 atoms, 8 k-points): from 41 s (11 steps) to 2.6 min (spin-polarised, 5 steps) on 16 vCPUs, summing to 40 min.", "r²SCAN single point, 24 runs (83 atoms, spin-polarised): from 24 s to 3.1 min (both of those: 8 k-points) on 16 vCPUs, summing to 30 min.", "r²SCAN single point, 2 runs (14 atoms): 15 s (48 k-points) and 39 s (216 k-points) on 4 vCPUs (Intel Xeon).", "r²SCAN relaxation in a fixed cell, 3 runs (8 k-points, 5 steps): from 58 s (84 atoms) to 7.1 min (83 atoms, spin-polarised) on 16 vCPUs (Intel Xeon), summing to 9.7 min.", "r²SCAN single point, 5 runs (83 atoms, 8 k-points): from 3.1 min to 7.5 min (spin-polarised) on 4 vCPUs (Intel Xeon), summing to 25 min.", "r²SCAN single point (83 atoms, 36 k-points): 3.8 min on 16 vCPUs (Intel Xeon).", "Together these used 24 vCPU-hours.", "Its runs, timed or not, include those on the perfect crystal, but not any shared ones behind its element's energy.", "Besides those, the learned potential PET-OMat, relaxations with an atom of another element moved into the empty site: 15 min on 16 vCPUs (AMD EPYC), for 64 vacancies at once."]}}